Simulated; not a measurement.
{"formula": "YGaO3", "space_group": "C2/c", "property": "band gap", "method": {"name": "HSE06, without phonons or spin–orbit coupling, but for the values that name the coupling", "program": "dft"}, "notes": ["Coordinates of k are in the reciprocal axes of the conventional cell.", "The remaining notes are on the crystal's structure and ground state.", "Another structure of this formula, one from the Materials Project in space group P6_3cm, lies 17 meV per atom below the crystal."], "caution": "The crystal's structure or ground state is in some doubt; see the notes after the results.", "structure": {"cell": {"a": 10.177, "b": 9.454, "c": 5.655, "beta": 101.61}, "sites": [["Y", "4e", 0, 0.0973, 0.25], ["Y", "4e", 0, 0.6925, 0.25], ["Ga", "8f", 0.2041, 0.4068, 0.2843], ["O", "8f", 0.1115, 0.1013, 0.6377], ["O", "8f", 0.1196, 0.258, 0.1169], ["O", "8f", 0.1442, 0.4416, 0.5726]], "relaxed_in": "r²SCAN", "starting_structure": "a calculated one from the Alexandria database"}, "values": {"band_gap_eV": 5.1, "gap_type": "indirect", "valence_top_at": "zone-boundary point k = (1, 0, 0)", "conduction_bottom_at": "Γ", "least_direct_gap_eV": 5.27, "least_direct_gap_at": "Γ", "band_gap_with_spin_orbit_eV": 5.1}, "ground_state": {"method": "r²SCAN", "program": "dft", "energy_above_hull_meV_per_atom": 55, "band_gap_eV": 4.03, "magnetic_order": "none"}, "notes_on_the_results": {"notes": ["Spin–orbit coupling doesn't change the gap in r²SCAN on this structure, and so is taken not to change HSE06's.", "The remaining notes are on the crystal's structure and ground state.", "Another structure of this formula, one built by analogy in space group Pnma, lies 24 meV per atom below the crystal."], "on_the_method": {"known_error": "In our tests on crystals other than halides to which it gave 4 to 6 eV, HSE06 missed 14 measured band gaps by 0.4 eV on average, nearly always too narrow, and 28 edges of absorption by as much, either way."}}, "run_times": {"this_property": ["HSE06 single point with band energies (20 atoms, 24 k-points, bands at 3 k-points): 25 s on 16 vCPUs (AMD EPYC).", "r²SCAN+SOC single point with band energies (20 atoms, 36 k-points, with a search for the band edges over many further k-points): 19 s on 16 vCPUs (AMD EPYC).", "Together these used 12 vCPU-minutes.", "Of these, the runs added for a study of the band edges with spin–orbit coupling (methods run: r²SCAN+SOC) used 5.1 vCPU-minutes.", "A calculation may also rest on runs that weren't added for it."]}}